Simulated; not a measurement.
{"formula": "SrCaMgSbAs", "space_group": "Cmc2_1", "property": "point defect", "of": {"defect": "C on As's site"}, "method": {"name": "r²SCAN+rVV10 supercell at one k-point, searched from several starting structures in PBEsol, corrected for its size, and set against HSE06's band edges", "program": "VASP 6.6.1, with our DFT code for the band edges and the permittivity, and pydefect 0.10.1 for the correction", "known_error": "Twenty-four acceptors' levels were 0.26 eV from measured ones on average, and mostly too deep; formation energies were 0.5 eV off for Schottky and Frenkel pairs, nearly all in halides, and a like calculation of neutral oxygen vacancies was 0.8 eV off."}, "notes": ["Charges from +1 to −1 were calculated, in a supercell of 50 atoms whose images lie 11.7 Å apart. There, at one mean-value k-point, away from Γ, VASP relaxed eleven defect structures with PBEsol, and then, with r²SCAN+rVV10, the best at each charge that the defect held. A relaxation stops, often at its first step in the second functional, once it is predicted to gain under 4 meV more in the first or 8 meV in the second, and that gain is counted. One that runs out of steps may have up to 50 meV left. The size correction (after Kumagai and Oba) uses a static permittivity of 13.5 to 15.1 by axis.", "Only the nearest neighbours are listed, so longer bonds may be left out.", "The remaining notes are on the crystal's structure and ground state.", "The gap in r²SCAN+rVV10 is typically 20 to 30% too narrow, by our tests.", "With spin–orbit coupling a gap in r²SCAN+rVV10 is usually too narrow, so it needn't be nearer the real one than the gap without."], "caution": "Some of these results are doubtful; see the notes after them.", "values": {"host_band_gap_eV": 1.56, "stable_charges": [0, -1], "transition_levels": [{"charges": "0/-1", "above_valence_band_eV": 0.52, "below_conduction_band_eV": 1.04}], "formation_energy_with_fermi_level_at_valence_band_top_eV": {"0": 2.58, "-1": 3.1}, "formation_energy_with_fermi_level_in_mid_gap_eV": 2.32, "growth_for_these_energies": {"favours_the_defect": "most", "chemical_potentials_from_elements_at_0_K_eV": {"C": 0.0, "As": -2.32}, "in_equilibrium_with": ["elemental C", "solid SrMg₂As₂ from the Materials Project", "solid Ca₅Sb₂As (structure by analogy)", "solid Sr₂MgSb₂ from OQMD", "solid SrCaMgAs₂ (structure by analogy)"]}, "unpaired_electrons": {"0": 1, "-1": 0}, "capture_of_a_carrier": {"charge_before": 0, "captures": "electron", "zero_phonon_line_eV": 1.04, "relaxation_energy_eV": 0.33, "mean_phonon_energy_meV": 24, "huang_rhys_factor": 13.3, "classical_barrier_to_nonradiative_capture_eV": 0.39, "emission_peak_if_radiative_eV": 0.71, "emission_width_at_300_K_eV": 0.32}}, "structure": {"cell": {"a": 4.494, "b": 17.094, "c": 7.605}, "sites": [["Sr", "4a", 0, 0.2106, 0], ["Ca", "4a", 0, 0.0344, 0.3557], ["Mg", "4a", 0, 0.4036, 0.1879], ["Sb", "4a", 0, 0.4348, 0.5639], ["As", "4a", 0, 0.1676, 0.5975]], "relaxed_in": "r²SCAN+rVV10", "starting_structure": "a calculated one from the Open Quantum Materials Database"}, "ground_state": {"method": "r²SCAN+rVV10", "program": "our DFT code", "energy_above_hull_meV_per_atom": 0, "magnetic_order": "none"}, "notes_on_the_results": {"notes": ["Aligned by the mean electrostatic potential, HSE06's valence-band top lies 0.20 eV below r²SCAN+rVV10's, and its conduction-band bottom 0.08 eV above r²SCAN+rVV10's, whose gap is 1.29 eV with the supercell's settings. These values leave out spin–orbit coupling, which narrows the ground state's gap by 0.14 eV. Unless it is said below, a deep level stays put while those edges move, so its depth changes by that edge's shift.", "At a charge of −1, it has 2 Mg at 2.26 Å, 1 Ca at 2.58 Å and 3 Sr at 2.82 to 2.94 Å, where As had 2 Mg at 2.65 Å, 1 Ca at 2.93 Å and 3 Sr at 3.15 Å. At a charge of 0, with one unpaired electron and 72% of the atoms' spin on one C, it has 2 Mg at 2.29 Å, 1 Ca at 2.67 Å and 3 Sr at 2.83 to 3.21 Å, where As had 2 Mg at 2.65 Å, 1 Ca at 2.93 Å and 3 Sr at 3.15 Å, and lies 0.3 Å off the site.", "At a charge of 0 the defect can capture an electron from the conduction-band bottom, which frees 1.04 eV. The atoms then move, by 3.2 amu^½ Å in mass-weighted distance, and give 0.33 eV to phonons, so the emission peaks at 0.71 eV. Of that relaxation, 0.09 eV is the correction for the cell's size, mostly for the ions' polarisation beyond it. The motion and its forces are only those within the cell. By the forces that set off that motion, the phonons' mean energy is 24 meV, and so the Huang–Rhys factor is 13. That makes the band 0.21 eV wide at half its height in the cold, and 0.32 eV at 300 K. The two states' parabolas cross 0.39 eV up, which is the classical barrier to capture without light. Any error in HSE06's gap passes into these energies. Stiff modes rule the phonons' mean energy, so the Huang–Rhys factor is a lower bound. In our tests in GaN, this method's emission peaks were 0.15 to 0.9 eV too low.", "With the Fermi level at the valence-band top, the formation energy is 4.47 eV at a charge of +1. By these runs that charge is never stable, and in a larger cell the defect may not keep it."]}, "run_times": {"this_property": ["Our DFT code, r²SCAN single point, 2 runs (10 atoms): 16 s (45 k-points) and 40 s (160 k-points) on 4 vCPUs (Intel Xeon).", "Our DFT code, r²SCAN single point with band energies, 2 runs (10 atoms, 45 k-points): 20 s (bands at 8 k-points) and 54 s (bands at 62 k-points) on 4 vCPUs (Intel Xeon).", "Our DFT code, HSE06 single point with band energies (10 atoms, 48 k-points, bands at 1 k-point): 2.4 min on 16 vCPUs (Intel Xeon).", "Our DFT code, r²SCAN single point with band energies (10 atoms, 80 k-points, bands at 4 k-points): 21 s on 4 vCPUs (Intel Xeon).", "Our DFT code, r²SCAN DFPT Γ-point phonons, permittivity and Born charges with their ground state (10 atoms, 80 k-points, further k-points of its own for the field's response): 56 s on 16 vCPUs (AMD EPYC).", "pydefect, finite-size charge corrections, 18 runs: 2 to 4 s each on 4 vCPUs, summing to 49 s.", "Its runs, timed or not, include those on the perfect crystal, and any on an element, but not those behind its hull of competing phases."]}}